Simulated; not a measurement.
{"formula": "BiGaWO6", "space_group": "P-31c", "property": "shifts of the vibrations at Γ with pressure", "method": {"name": "harmonic modes at Γ, from force constants by perturbation theory in r²SCAN, in cells with 2% less and more volume, with the shape and atoms relaxed", "program": "The DFT code, with our own scripts for the modes and their slopes", "known_error": "In our tests on 14 insulators without moments, half of 62 measured slopes, all under 10 cm⁻¹ per GPa, were met within 0.4, and nine in ten within 1.1."}, "notes": ["A Grüneisen parameter is −d ln ν/d ln V, and a slope is that times the frequency over the bulk modulus, both at zero pressure and 0 K.", "A line whose frequency is imaginary or zero is given no shift.", "Under 50 cm⁻¹ neither a Grüneisen parameter nor a slope counts as a value, since a small error in the forces can change them much.", "In our tests, two codes' Grüneisen parameters differed by up to 0.15 for lines above 170 cm⁻¹, and mostly by up to 0.4 for those from 90 to 150, and none under 90 was compared. For a line near 90 cm⁻¹ that pressure softens fast, they were −5.9 and −4.4.", "Polar modes are taken at their transverse frequencies.", "A negative frequency is an imaginary one.", "The vibrations are calculated without spin–orbit coupling, which can shift them with such heavy atoms.", "The remaining notes are on the crystal's structure and ground state.", "The gap in r²SCAN is typically 20 to 30% too narrow, by our tests.", "With spin–orbit coupling a gap in r²SCAN is usually too narrow, so it needn't be nearer the real one than the gap without."], "caution": "Some of these results are doubtful; see the notes after them.", "values": {"highest_mode_slope_cm-1_per_GPa": null, "highest_mode_gruneisen_parameter": null, "least_gruneisen_parameter_of_modes_from_50_cm-1": null, "modes": [{"frequency_cm-1": -79, "symmetry": "A2u", "allowed_in": "infrared", "gruneisen_parameter": null, "slope_cm-1_per_GPa": null, "kinetic_energy_and_motion": "Ga 45%, O 26%, Bi 24%"}, {"frequency_cm-1": 48, "symmetry": "Eu", "allowed_in": "infrared", "gruneisen_parameter": null, "slope_cm-1_per_GPa": null, "kinetic_energy_and_motion": "Bi 89%"}, {"frequency_cm-1": 81, "symmetry": "Eu", "allowed_in": "infrared", "gruneisen_parameter": null, "slope_cm-1_per_GPa": null, "kinetic_energy_and_motion": "Bi 65%, O 16%"}, {"frequency_cm-1": 89, "symmetry": "Eg", "allowed_in": "Raman", "gruneisen_parameter": null, "slope_cm-1_per_GPa": null, "kinetic_energy_and_motion": "W 55%, O 23%, Ga 21%"}, {"frequency_cm-1": 93, "symmetry": "A2g", "allowed_in": "neither Raman nor infrared", "gruneisen_parameter": null, "slope_cm-1_per_GPa": null, "kinetic_energy_and_motion": "W 73%, Ga 21%"}, {"frequency_cm-1": 117, "symmetry": "A2u", "allowed_in": "infrared", "gruneisen_parameter": null, "slope_cm-1_per_GPa": null, "kinetic_energy_and_motion": "W 41%, Bi 35%"}, {"frequency_cm-1": 123, "symmetry": "A2g", "allowed_in": "neither Raman nor infrared", "gruneisen_parameter": null, "slope_cm-1_per_GPa": null, "kinetic_energy_and_motion": "Ga 64%, O 25%"}, {"frequency_cm-1": 143, "symmetry": "A1u", "allowed_in": "neither Raman nor infrared", "gruneisen_parameter": null, "slope_cm-1_per_GPa": null, "kinetic_energy_and_motion": "Bi 98%"}, {"frequency_cm-1": 179, "symmetry": "Eu", "allowed_in": "infrared", "gruneisen_parameter": null, "slope_cm-1_per_GPa": null, "kinetic_energy_and_motion": "O 90%"}, {"frequency_cm-1": 193, "symmetry": "A2u", "allowed_in": "infrared", "gruneisen_parameter": null, "slope_cm-1_per_GPa": null, "kinetic_energy_and_motion": "O 91%"}, {"frequency_cm-1": 216, "symmetry": "Eg", "allowed_in": "Raman", "gruneisen_parameter": null, "slope_cm-1_per_GPa": null, "kinetic_energy_and_motion": "O 75%"}, {"frequency_cm-1": 238, "symmetry": "Eu", "allowed_in": "infrared", "gruneisen_parameter": null, "slope_cm-1_per_GPa": null, "kinetic_energy_and_motion": "O 79%, W 15%"}, {"frequency_cm-1": 252, "symmetry": "Eg", "allowed_in": "Raman", "gruneisen_parameter": null, "slope_cm-1_per_GPa": null, "kinetic_energy_and_motion": "O 87%"}, {"frequency_cm-1": 273, "symmetry": "Eu", "allowed_in": "infrared", "gruneisen_parameter": null, "slope_cm-1_per_GPa": null, "kinetic_energy_and_motion": "Ga 43%, W 28%, O 27%"}, {"frequency_cm-1": 284, "symmetry": "Eg", "allowed_in": "Raman", "gruneisen_parameter": null, "slope_cm-1_per_GPa": null, "kinetic_energy_and_motion": "Ga 61%, O 27%"}, {"frequency_cm-1": 287, "symmetry": "A1u", "allowed_in": "neither Raman nor infrared", "gruneisen_parameter": null, "slope_cm-1_per_GPa": null, "kinetic_energy_and_motion": "O 99%"}, {"frequency_cm-1": 298, "symmetry": "Eu", "allowed_in": "infrared", "gruneisen_parameter": null, "slope_cm-1_per_GPa": null, "kinetic_energy_and_motion": "O 71%, Ga 26%; stretches Ga–O"}, {"frequency_cm-1": 307, "symmetry": "A2g", "allowed_in": "neither Raman nor infrared", "gruneisen_parameter": null, "slope_cm-1_per_GPa": null, "kinetic_energy_and_motion": "O 87%"}, {"frequency_cm-1": 352, "symmetry": "A1g", "allowed_in": "Raman", "gruneisen_parameter": null, "slope_cm-1_per_GPa": null, "kinetic_energy_and_motion": "O 100%"}, {"frequency_cm-1": 383, "symmetry": "A2u", "allowed_in": "infrared", "gruneisen_parameter": null, "slope_cm-1_per_GPa": null, "kinetic_energy_and_motion": "O 56%, Ga 28%; stretches Ga–O"}, {"frequency_cm-1": 402, "symmetry": "Eg", "allowed_in": "Raman", "gruneisen_parameter": null, "slope_cm-1_per_GPa": null, "kinetic_energy_and_motion": "O 95%; stretches Ga–O"}, {"frequency_cm-1": 461, "symmetry": "Eu", "allowed_in": "infrared", "gruneisen_parameter": null, "slope_cm-1_per_GPa": null, "kinetic_energy_and_motion": "O 98%"}, {"frequency_cm-1": 482, "symmetry": "Eg", "allowed_in": "Raman", "gruneisen_parameter": null, "slope_cm-1_per_GPa": null, "kinetic_energy_and_motion": "O 96%"}, {"frequency_cm-1": 487, "symmetry": "A2g", "allowed_in": "neither Raman nor infrared", "gruneisen_parameter": null, "slope_cm-1_per_GPa": null, "kinetic_energy_and_motion": "O 94%; stretches Ga–O"}, {"frequency_cm-1": 540, "symmetry": "Eu", "allowed_in": "infrared", "gruneisen_parameter": null, "slope_cm-1_per_GPa": null, "kinetic_energy_and_motion": "O 99%; stretches W–O"}, {"frequency_cm-1": 550, "symmetry": "A2u", "allowed_in": "infrared", "gruneisen_parameter": null, "slope_cm-1_per_GPa": null, "kinetic_energy_and_motion": "O 96%; stretches W–O"}, {"frequency_cm-1": 550, "symmetry": "Eu", "allowed_in": "infrared", "gruneisen_parameter": null, "slope_cm-1_per_GPa": null, "kinetic_energy_and_motion": "O 96%; stretches W–O and Ga–O"}, {"frequency_cm-1": 589, "symmetry": "Eg", "allowed_in": "Raman", "gruneisen_parameter": null, "slope_cm-1_per_GPa": null, "kinetic_energy_and_motion": "O 100%; stretches W–O"}, {"frequency_cm-1": 591, "symmetry": "A1u", "allowed_in": "neither Raman nor infrared", "gruneisen_parameter": null, "slope_cm-1_per_GPa": null, "kinetic_energy_and_motion": "O 99%; stretches Ga–O"}, {"frequency_cm-1": 594, "symmetry": "A1g", "allowed_in": "Raman", "gruneisen_parameter": null, "slope_cm-1_per_GPa": null, "kinetic_energy_and_motion": "O 100%; stretches Ga–O"}, {"frequency_cm-1": 627, "symmetry": "Eg", "allowed_in": "Raman", "gruneisen_parameter": null, "slope_cm-1_per_GPa": null, "kinetic_energy_and_motion": "O 96%; stretches W–O"}, {"frequency_cm-1": 719, "symmetry": "A2g", "allowed_in": "neither Raman nor infrared", "gruneisen_parameter": null, "slope_cm-1_per_GPa": null, "kinetic_energy_and_motion": "O 88%; stretches W–O"}, {"frequency_cm-1": 789, "symmetry": "A1u", "allowed_in": "neither Raman nor infrared", "gruneisen_parameter": null, "slope_cm-1_per_GPa": null, "kinetic_energy_and_motion": "O 100%; stretches W–O"}, {"frequency_cm-1": 794, "symmetry": "A1g", "allowed_in": "Raman", "gruneisen_parameter": null, "slope_cm-1_per_GPa": null, "kinetic_energy_and_motion": "O 100%; stretches W–O"}], "bulk_modulus_GPa": 145, "percent_change_of_axes_for_1_percent_of_volume": {"a": 0.21, "c": 0.59}}, "structure": {"cell": {"a": 5.157, "c": 9.907}, "sites": [["Bi", "2b", 0, 0, 0], ["Ga", "2c", "1/3", "2/3", 0.25], ["W", "2d", "2/3", "1/3", 0.25], ["O", "12i", 0.0078, 0.3763, 0.642]], "relaxed_in": "r²SCAN", "starting_structure": "a calculated one from the Alexandria database"}, "ground_state": {"method": "r²SCAN", "program": "dft", "energy_above_hull_meV_per_atom": 57, "magnetic_order": "none"}, "notes_on_the_results": {"notes": ["An imaginary frequency means that in r²SCAN the crystal would distort along that vibration. Moving the atoms along the vibration at 79i cm⁻¹ would lower the space group to P31c.", "No shift counts as a value, since the structure is unstable as calculated.", "Its harmonic spectrum, by frozen waves, has a mode of 79i cm⁻¹ at Γ, so the crystal may distort at 0 K, and all of this is for the undistorted structure."]}, "run_times": {"this_property": ["r²SCAN relaxation in a fixed cell, 5 runs (18 atoms, 196 k-points): from 7 s (2 steps) to 14 s (3 steps) on 16 vCPUs (AMD EPYC), summing to 51 s.", "r²SCAN DFPT Γ-point phonons with their ground state, 3 runs (18 atoms, 75 k-points): 22 to 48 s each on 16 vCPUs, summing to 1.9 min.", "Together these used 43 vCPU-minutes."]}}